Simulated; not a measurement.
{"formula": "Tl2FeCl3F", "space_group": "Immm", "property": "effective masses", "method": {"name": "r²SCAN+U+rVV10 without spin–orbit coupling or phonons, as the bare bands' conductivity masses, averaged over each edge's carriers at 300 K", "program": "The DFT code and BoltzTraP2 26.3.1", "known_error": "We have no test on magnets, whose masses depend strongly on the functional and the U."}, "notes": ["A carrier's mass is the harmonic mean over directions.", "The distance to the next band is the least at one k-point, among the states within 0.1 eV of the edge.", "Spin–orbit coupling on its heavy atoms can change the masses markedly.", "The moments are held in their order, which a real crystal may have lost at 300 K. Another order, even of nearly the same energy, can halve or double a heavy mass.", "Values are capped at 50 mₑ. A heavier mass is only rough, and the interpolation's noise can make it far too light.", "These masses can depend strongly on the U, and with the same U two codes differed by a quarter in one of our tests. Real carriers in such a crystal may hop as small polarons, which are left out.", "The remaining notes are on the crystal's structure and ground state.", "In our tests on five chlorides and bromides, the gap in r²SCAN with a U was up to 1.5 eV too narrow. We have tested no fluoride, whose gap may be several eV too narrow.", "With spin–orbit coupling a gap in r²SCAN+U+rVV10 is usually too narrow, so it needn't be nearer the real one than the gap without.", "r²SCAN+U+rVV10 can choose the wrong magnetic order, or give one to a crystal that really has none."], "structure": {"cell": {"a": 3.974, "b": 5.081, "c": 16.435}, "sites": [["Tl", "4i", 0, 0, 0.3496], ["Fe", "2a", 0, 0, 0], ["Cl", "2d", 0.5, 0, 0.5], ["Cl", "4i", 0, 0, 0.1535], ["F", "2b", 0, 0.5, 0.5]], "relaxed_in": "r²SCAN+U+rVV10 (U = 2.5 eV on Fe)", "starting_structure": "a calculated one from the Alexandria database"}, "values": {"electron_mass_mₑ": 0.41, "electron_masses_by_direction_mₑ": {"along a": 0.23, "along b": 0.35, "along c": 14}, "electron_density_of_states_mass_mₑ": 1.0, "effective_density_of_conduction_states_at_300_K_per_cm3": 2.7e+19, "distance_to_the_next_conduction_band_of_its_spin_eV": 0.68, "hole_mass_mₑ": 1.6, "hole_masses_by_direction_mₑ": {"along b": 0.93, "along a": 1.3, "along c": "over 50"}, "hole_density_of_states_mass_mₑ": 2.8, "effective_density_of_valence_states_at_300_K_per_cm3": 1.2e+20, "distance_to_the_next_valence_band_of_its_spin_eV": 0.64}, "ground_state": {"method": "r²SCAN+U+rVV10", "program": "dft", "energy_above_hull_meV_per_atom": 0, "magnetic_order": "antiferromagnetic"}, "notes_on_the_results": {"notes": ["Holes: 0.93 mₑ along b, 1.29 along a and 55 along c, with a harmonic mean of 1.61. Their density-of-states mass, with all bands and valleys, is 2.80 mₑ. At the edge's own wavevector, the next band of its spin lies 0.74 eV lower. Among the states within 0.1 eV of the edge, that vertical distance falls to about 0.64 eV.", "The magnetic cell is twice as large as the crystal's primitive cell. That folds the bands, so the next band can be the same one, brought from another wavevector."]}, "run_times": {"this_property": ["r²SCAN+U+rVV10 single point with band energies, 6 runs (14 atoms, 135 k-points, spin-polarised): from 18 s (bands at 53 k-points) to 67 s (bands at 320 k-points) on 16 vCPUs (Intel Xeon), summing to 3.8 min.", "BoltzTraP2, band interpolation and Boltzmann transport (14 atoms, 4 bands, 712 irreducible k-points): 17 s on 4 vCPUs (AMD EPYC).", "Together these used 62 vCPU-minutes."]}}